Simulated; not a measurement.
{"formula": "BaAu6Sb4", "space_group": "P-6", "property": "plasma frequency and Fermi velocity", "method": {"name": "r²SCAN", "program": "The DFT code and BoltzTraP2 26.3.1", "known_error": "In our tests on 28 metals, its plasma frequencies missed the measured ones by 13% in the median and were mostly too high, most of all in the magnets Fe and FeSn, at 1.7 and 2.6 times the measured."}, "notes": ["BoltzTraP2 interpolated the bands from 660 irreducible k-points. The sums over the Fermi surface are at 300 K, without spin–orbit coupling. The plasma frequency is Drude's, unscreened. All electrons are taken to have one mean free path λ, which isn't calculated. Correlations that make electrons heavier are left out."], "structure": {"cell": {"a": 8.119, "c": 4.703}, "sites": [["Ba", "1a", 0, 0, 0], ["Au", "3j", 0.5423, 0.0872, 0], ["Au", "3k", 0.0805, 0.3723, 0.5], ["Sb", "1c", "1/3", "2/3", 0], ["Sb", "3k", 0.3694, 0.3021, 0.5]], "relaxed_in": "r²SCAN", "starting_structure": "a calculated one from the Alexandria database"}, "values": {"plasma_frequency_eV": 3.45, "rms_fermi_velocity_1e5_m_per_s": 5.58, "resistivity_times_mean_free_path_1e-16_ohm_m2": 24.5, "lowest_plasma_frequency_eV": 2.89, "highest_plasma_frequency_eV": 4.36, "resistivity_times_mean_free_path_along_best_axis_1e-16_ohm_m2": 16.2, "resistivity_times_mean_free_path_along_worst_axis_1e-16_ohm_m2": 33.0}, "ground_state": {"method": "r²SCAN", "program": "dft", "energy_above_hull_meV_per_atom": 75, "magnetic_order": "none"}, "notes_on_the_results": {"notes": ["The plasma frequency is 2.89 eV in the ab plane and 4.36 along c, with a root mean square of 3.45. On their own k-mesh, these sums have 0.36 states per eV and atom at the Fermi level.", "The resistivity times λ is 33.0 × 10⁻¹⁶ Ω m² in the ab plane and 16.2 along c, with a harmonic mean of 24.5."]}, "run_times": {"this_property": ["r²SCAN single point with band energies, 7 runs (11 atoms, 225 k-points): from 8 s (bands at 48 k-points) to 81 s (bands at 320 k-points) on 16 vCPUs, summing to 5.3 min.", "BoltzTraP2, band interpolation and Boltzmann transport, 4 runs (11 atoms, 6 bands): from 5 s (48 irreducible k-points) to 6 s (660 irreducible k-points) on 4 vCPUs (AMD EPYC), summing to 21 s.", "Together these used 86 vCPU-minutes."]}}